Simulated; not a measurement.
{"material": "amorphous Al₀.₉Ta₀.₁O₁.₆ on GaN", "family": "amorphous insulators on GaN and silicon carbide", "design": {"channel": "GaN", "host": "Al", "guest": "Ta", "share": 0.1, "nitrogen": 0}, "what": "one cell of amorphous Al₀.₉Ta₀.₁O₁.₆", "formula": "Al41Ta5O74", "method": "Quenched from the melt with the learned potential PET-MAD, which also gave the vibrations, and relaxed with its cell in r²SCAN (our DFT code). The gap with vibrations is from one snapshot, so its difference from the gap at rest is noisy. A gap is at Γ. It passes over one filled level for every 20 anions, and up to as many empty ones that are spread over fewer than ten atoms. Our DFT code is version 0.2.0, and VASP is version 6.6.1, in our patched build r10. PET-MAD gives forces in two ways, as the gradient of its energy and by a quicker direct prediction, which needn't agree with it. This cell was quenched with the gradient, and the glasses in the method's own check against measurements with the direct forces. The optical permittivity is from r²SCAN in VASP.", "check_against_measurements": {"summary": "Barriers for holes were compared with 18 photoemission values from three groups, mostly of simple oxides on GaN. A change of insulator within one group's values was 0.63 eV off, against 1.03 eV for predicting no change, but among the metal oxides alone it was hardly better than predicting no change. Barriers for electrons failed the same check (1.6 eV off, no better than no change), and oxynitrides, the interface's own dipole and the other properties are unchecked.", "properties": {"barrier for holes": {"bar": "missed, with an error in a change of 0.63 eV, where 0.5 was allowed and predicting no change gives 1.03", "least_change_taken_as_resolved": "0.65 eV"}}, "failed": {"barrier for electrons": "an error in a change of 1.63 eV, against a bar of 0.50 and 1.60 for predicting no change"}}, "known_limit": "Against 12 measured cases on GaN and SiC, ten of this method's conduction edges were within about 0.8 eV, as often high as low. MgO's was about 3 eV too low, and that of an oxide of Al and Ti 1.5 eV too high. So a change in the barrier for electrons between insulators was no better than predicting none.", "caveats": ["By our own rule, a cell is partly crystallised if its cations' strongest Bragg peak is over half a perfect crystal's. Glassy ones have 0.15 to 0.4 of it, and some lie between.", "The hybrid's gaps of these glasses can miss those of real films by about 2 eV either way. Silica's is 9.9 eV against a measured 8.9 (Afanas'ev and Stesmans, 2000), and MgO's barriers on GaN are 2.3 eV for holes and 0.1 for electrons, against a measured 1.2 and 2.8 (Supardan and colleagues, 2019)."], "quench_ps": 14.1, "partly_crystallised": false, "density_g_cm3": 3.568, "optical_permittivity_zz": 2.748, "gap_ev": {"r2scan": 4.536, "hse06": 5.64, "dielectric_dependent_pbe0": 7.52, "dielectric_dependent_pbe0_with_vibrations": 7.176}, "cations": {"Al": {"anions_around": 4.415, "median_bond_angstrom": 1.792}, "Ta": {"anions_around": 5.6, "median_bond_angstrom": 1.946}}, "largest_force_left_ev_angstrom": 0.032, "structure_from_learned_potential": {"lattice_angstrom": [[11.374, 0.0, 0.0], [0.0, 11.374, 0.0], [0.0, 0.0, 11.374]], "sites_fractional": [["O", 0.4571, 0.8605, 0.0561], ["O", 0.3287, 0.1063, 0.4659], ["O", 0.1129, 0.4483, 0.3326], ["O", 0.9889, 0.7088, 0.6232], ["O", 0.3985, 0.8386, 0.5348], ["Al", 0.8589, 0.9345, 0.3027], ["Al", 0.0345, 0.3266, 0.5641], ["O", 0.7563, 0.3783, 0.6224], ["O", 0.9546, 0.2573, 0.262], ["O", 0.2222, 0.712, 0.7538], ["O", 0.421, 0.0886, 0.9197], ["O", 0.5527, 0.92, 0.3058], ["Al", 0.6572, 0.7999, 0.2866], ["O", 0.1524, 0.3489, 0.1134], ["Al", 0.8444, 0.3711, 0.7437], ["O", 0.3844, 0.0055, 0.6778], ["Al", 0.6842, 0.3313, 0.9963], ["O", 0.1077, 0.2076, 0.4738], ["O", 0.5352, 0.8819, 0.8094], ["Al", 0.6975, 0.7501, 0.5093], ["Al", 0.9108, 0.6567, 0.2338], ["Ta", 0.0093, 0.4128, 0.2106], ["Al", 0.5951, 0.3045, 0.2766], ["Al", 0.4686, 0.7058, 0.0106], ["Al", 0.804, 0.207, 0.2381], ["O", 0.2053, 0.7363, 0.2194], ["O", 0.7359, 0.0651, 0.2901], ["O", 0.977, 0.2894, 0.7108], ["Al", 0.4396, 0.5525, 0.2462], ["O", 0.7962, 0.6369, 0.5545], ["Ta", 0.1301, 0.9149, 0.9037], ["O", 0.9615, 0.0218, 0.3655], ["O", 0.2942, 0.284, 0.341], ["Al", 0.7662, 0.1375, 0.8406], ["O", 0.5266, 0.1746, 0.3391], ["Al", 0.2835, 0.3532, 0.2011], ["Ta", 0.1818, 0.6175, 0.3229], ["O", 0.366, 0.6376, 0.3561], ["O", 0.5452, 0.0693, 0.1176], ["O", 0.0626, 0.5899, 0.1665], ["Al", 0.7001, 0.0415, 0.1124], ["Al", 0.9885, 0.1637, 0.394], ["Al", 0.2641, 0.349, 0.7499], ["Al", 0.6781, 0.6211, 0.0862], ["O", 0.686, 0.2659, 0.1407], ["Al", 0.0548, 0.1993, 0.8109], ["O", 0.5312, 0.3836, 0.715], ["O", 0.7926, 0.7642, 0.7847], ["O", 0.3658, 0.2329, 0.7654], ["O", 0.8571, 0.0982, 0.1293], ["Al", 0.2808, 0.6181, 0.8658], ["O", 0.7358, 0.6769, 0.2222], ["Al", 0.6839, 0.0694, 0.6325], ["Al", 0.4435, 0.9354, 0.9219], ["Al", 0.9338, 0.0545, 0.0077], ["O", 0.2124, 0.3341, 0.6062], ["O", 0.9963, 0.6571, 0.3708], ["O", 0.9112, 0.2545, 0.4905], ["O", 0.085, 0.0282, 0.0124], ["O", 0.4517, 0.5958, 0.5818], ["Al", 0.5023, 0.8953, 0.647], ["Al", 0.7996, 0.6239, 0.7123], ["O", 0.3161, 0.6774, 0.0094], ["Al", 0.3115, 0.973, 0.5425], ["O", 0.2933, 0.9232, 0.8747], ["O", 0.1508, 0.3197, 0.8586], ["O", 0.4492, 0.6568, 0.8463], ["O", 0.5428, 0.2858, 0.9473], ["O", 0.5159, 0.429, 0.2801], ["O", 0.649, 0.5956, 0.7569], ["Al", 0.2519, 0.2422, 0.4841], ["O", 0.7172, 0.4824, 0.0171], ["O", 0.7032, 0.1509, 0.5073], ["O", 0.9638, 0.4217, 0.0223], ["Al", 0.8395, 0.8149, 0.0718], ["Al", 0.4435, 0.7039, 0.4698], ["O", 0.1623, 0.0919, 0.7906], ["O", 0.586, 0.7129, 0.407], ["Al", 0.4613, 0.9543, 0.1846], ["O", 0.3277, 0.4857, 0.7853], ["O", 0.8514, 0.6623, 0.0365], ["O", 0.7097, 0.0742, 0.9629], ["O", 0.6158, 0.7826, 0.6385], ["O", 0.5858, 0.985, 0.5474], ["Al", 0.3164, 0.0833, 0.7948], ["Al", 0.7657, 0.2919, 0.4982], ["O", 0.7328, 0.3076, 0.3468], ["Al", 0.6306, 0.7519, 0.8094], ["Al", 0.4692, 0.1788, 0.0384], ["Al", 0.5194, 0.253, 0.7933], ["Al", 0.9489, 0.6062, 0.5095], ["O", 0.1066, 0.784, 0.9923], ["O", 0.3389, 0.0237, 0.2336], ["O", 0.386, 0.2521, 0.143], ["Al", 0.374, 0.1498, 0.3083], ["Al", 0.1137, 0.4124, 0.9763], ["O", 0.1915, 0.6721, 0.4905], ["O", 0.8691, 0.517, 0.8062], ["Al", 0.1712, 0.6678, 0.0734], ["O", 0.9219, 0.8192, 0.2052], ["O", 0.6288, 0.1549, 0.7481], ["O", 0.7659, 0.8462, 0.3989], ["O", 0.5218, 0.6228, 0.1335], ["O", 0.7181, 0.8872, 0.1453], ["Al", 0.8622, 0.5248, 0.9651], ["Ta", 0.4915, 0.5388, 0.7251], ["O", 0.1726, 0.9145, 0.5686], ["O", 0.8841, 0.9108, 0.957], ["O", 0.876, 0.4978, 0.2395], ["Al", 0.6168, 0.0553, 0.3993], ["O", 0.2943, 0.508, 0.2058], ["O", 0.6275, 0.718, 0.9675], ["Al", 0.8748, 0.894, 0.7975], ["Ta", 0.1426, 0.7619, 0.6201], ["O", 0.0282, 0.8847, 0.7726], ["O", 0.9962, 0.4726, 0.5551], ["O", 0.7711, 0.2999, 0.8672], ["O", 0.9291, 0.138, 0.8786], ["O", 0.1577, 0.5541, 0.9469], ["O", 0.7964, 0.0137, 0.729]]}, "structure_after_r2scan": {"lattice_angstrom": [[11.837, 0.098, 0.244], [0.098, 11.324, -0.113], [0.244, -0.113, 11.099]], "sites_fractional": [["O", 0.459, 0.8589, 0.0528], ["O", 0.322, 0.1031, 0.4674], ["O", 0.118, 0.4446, 0.3333], ["O", 0.9908, 0.7216, 0.6074], ["O", 0.4101, 0.8388, 0.5277], ["Al", 0.866, 0.9164, 0.3027], ["Al", 0.0298, 0.3275, 0.5687], ["O", 0.7701, 0.4096, 0.6399], ["O", 0.9464, 0.2667, 0.2792], ["O", 0.2175, 0.7136, 0.7538], ["O", 0.4261, 0.0912, 0.9198], ["O", 0.5588, 0.9309, 0.3028], ["Al", 0.6604, 0.8154, 0.2869], ["O", 0.1534, 0.3434, 0.1145], ["Al", 0.8509, 0.3656, 0.7608], ["O", 0.3842, 0.0029, 0.6791], ["Al", 0.6793, 0.337, 0.0001], ["O", 0.0937, 0.2063, 0.4678], ["O", 0.5276, 0.875, 0.8042], ["Al", 0.7039, 0.7385, 0.502], ["Al", 0.9566, 0.6522, 0.2149], ["Ta", 0.0147, 0.4079, 0.2181], ["Al", 0.5963, 0.318, 0.2934], ["Al", 0.4602, 0.7033, 0.994], ["Al", 0.8, 0.2306, 0.2456], ["O", 0.2049, 0.7353, 0.2188], ["O", 0.7168, 0.1066, 0.2966], ["O", 0.9791, 0.291, 0.72], ["Al", 0.4347, 0.5495, 0.2386], ["O", 0.8034, 0.6287, 0.5418], ["Ta", 0.1232, 0.9179, 0.904], ["O", 0.9411, 0.0221, 0.3692], ["O", 0.2854, 0.282, 0.3461], ["Al", 0.7677, 0.1278, 0.8422], ["O", 0.5172, 0.194, 0.3543], ["Al", 0.2742, 0.3489, 0.2053], ["Ta", 0.191, 0.6166, 0.324], ["O", 0.3724, 0.6507, 0.3451], ["O", 0.5552, 0.073, 0.1143], ["O", 0.085, 0.578, 0.1599], ["Al", 0.707, 0.063, 0.1335], ["Al", 0.9726, 0.162, 0.4026], ["Al", 0.2593, 0.3423, 0.7486], ["Al", 0.6499, 0.6195, 0.0681], ["O", 0.6813, 0.2821, 0.1492], ["Al", 0.0524, 0.1935, 0.8153], ["O", 0.532, 0.3698, 0.7092], ["O", 0.7888, 0.744, 0.7697], ["O", 0.363, 0.2312, 0.7695], ["O", 0.8565, 0.1291, 0.1323], ["Al", 0.2818, 0.614, 0.8541], ["O", 0.7086, 0.717, 0.1677], ["Al", 0.6855, 0.0661, 0.6375], ["Al", 0.4348, 0.9346, 0.9192], ["Al", 0.9036, 0.0473, 0.0041], ["O", 0.1979, 0.3224, 0.6101], ["O", 0.0198, 0.6573, 0.366], ["O", 0.9004, 0.2538, 0.5102], ["O", 0.055, 0.023, 0.0124], ["O", 0.4617, 0.5859, 0.5631], ["Al", 0.5044, 0.8964, 0.6414], ["Al", 0.7846, 0.5802, 0.6972], ["O", 0.3139, 0.6821, 0.9995], ["Al", 0.3167, 0.968, 0.5425], ["O", 0.2873, 0.9352, 0.8873], ["O", 0.148, 0.3133, 0.86], ["O", 0.4403, 0.6454, 0.8327], ["O", 0.5445, 0.288, 0.9526], ["O", 0.5183, 0.4416, 0.2887], ["O", 0.6373, 0.5878, 0.7403], ["Al", 0.2341, 0.2301, 0.4842], ["O", 0.7223, 0.4871, 0.0199], ["O", 0.6917, 0.1735, 0.5277], ["O", 0.9694, 0.4162, 0.0271], ["Al", 0.833, 0.7997, 0.0857], ["Al", 0.4556, 0.7025, 0.4589], ["O", 0.1621, 0.0883, 0.7926], ["O", 0.5964, 0.7117, 0.3958], ["Al", 0.4715, 0.9577, 0.1814], ["O", 0.3256, 0.4789, 0.7677], ["O", 0.8911, 0.6548, 0.05], ["O", 0.7372, 0.0625, 0.9756], ["O", 0.6172, 0.7829, 0.6276], ["O", 0.588, 0.9939, 0.5475], ["Al", 0.3121, 0.0821, 0.8008], ["Al", 0.7632, 0.309, 0.5142], ["O", 0.7285, 0.3332, 0.3631], ["Al", 0.6341, 0.7488, 0.7905], ["Al", 0.4722, 0.1793, 0.0431], ["Al", 0.5136, 0.244, 0.7977], ["Al", 0.9557, 0.6093, 0.5037], ["O", 0.1112, 0.7864, 0.9937], ["O", 0.3518, 0.0292, 0.2311], ["O", 0.3843, 0.2531, 0.1482], ["Al", 0.3774, 0.1576, 0.3089], ["Al", 0.1154, 0.4129, 0.9786], ["O", 0.1986, 0.669, 0.4941], ["O", 0.8652, 0.5124, 0.8171], ["Al", 0.1774, 0.6697, 0.067], ["O", 0.9313, 0.8049, 0.2086], ["O", 0.6296, 0.1451, 0.7649], ["O", 0.7683, 0.8391, 0.399], ["O", 0.5048, 0.6053, 0.1093], ["O", 0.7602, 0.9201, 0.1789], ["Al", 0.8695, 0.5224, 0.9773], ["Ta", 0.4882, 0.5272, 0.7106], ["O", 0.1818, 0.9137, 0.5675], ["O", 0.8746, 0.889, 0.9582], ["O", 0.8933, 0.5113, 0.2481], ["Al", 0.6114, 0.0817, 0.4102], ["O", 0.297, 0.5016, 0.21], ["O", 0.6145, 0.7097, 0.947], ["Al", 0.8724, 0.8708, 0.7942], ["Ta", 0.1386, 0.7665, 0.6229], ["O", 0.0266, 0.8777, 0.7725], ["O", 0.9958, 0.4746, 0.5544], ["O", 0.7696, 0.2912, 0.8737], ["O", 0.9251, 0.127, 0.8674], ["O", 0.1673, 0.5491, 0.9418], ["O", 0.7925, 0.9993, 0.7272]]}, "run_times": ["r²SCAN and HSE06 on the channel's crystal in our DFT code (4 atoms): 11 s on 16 vCPUs (Intel Xeon).", "melt and quench of the insulator on the channel with PET-MAD, 10 runs (302 atoms): 1,329 to 1,986 s each on 16 vCPUs (AMD EPYC).", "r²SCAN relaxation of the stack in our DFT code, 10 runs (392 atoms): 284 to 686 s each on 16 vCPUs (AMD EPYC, Intel Xeon).", "melt, quench and vibrations of the glass with PET-MAD, on its energy's gradient, 6 runs (120 atoms): 2,343 to 4,882 s each on 4 vCPUs (AMD EPYC, Intel Xeon).", "r²SCAN relaxation of the glass in our DFT code, 6 runs (120 atoms): 90 to 386 s each on 16 vCPUs (AMD EPYC, Intel Xeon).", "levels of the glass in our DFT code, once with HSE06 and twice with dielectric-dependent PBE0, 6 runs (120 atoms): 142 to 368 s each on 16 vCPUs (AMD EPYC)."]}